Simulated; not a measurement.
{"formula": "LaSe2F", "space_group": "Pm", "property": "band gap", "method": {"name": "HSE06, without phonons or spin–orbit coupling, but for the values that name the coupling", "program": "dft", "known_error": "In our tests on 150 semiconductors to which it gave 1 to 4 eV, HSE06 missed the measured gap by 0.3 eV on average, and was up to about 1 eV too narrow in ionic ones."}, "notes": ["Coordinates of k are in the reciprocal axes of the conventional cell."], "values": {"band_gap_eV": 1.34, "gap_type": "direct", "valence_top_at": "zone-boundary point k = (0.5, 0, −0.5)", "conduction_bottom_at": "zone-boundary point k = (0.5, 0, −0.5)", "least_direct_gap_eV": 1.34, "band_gap_with_spin_orbit_eV": 1.33}, "structure": {"cell": {"a": 6.462, "b": 4.273, "c": 7.392, "beta": 100.64}, "sites": [["La", "1a", 0, 0, 0], ["La", "1b", 0.2775, 0.5, 0.6537], ["Se", "1a", 0.352, 0, 0.3645], ["Se", "1a", 0.9955, 0, 0.4082], ["Se", "1b", 0.6612, 0.5, 1.001], ["Se", "1b", 0.7599, 0.5, 0.7047], ["F", "1a", 0.2635, 0, 0.8008], ["F", "1b", 0.1669, 0.5, 0.9832]], "relaxed_in": "r²SCAN+rVV10", "starting_structure": "a calculated one from the Alexandria database"}, "ground_state": {"method": "r²SCAN+rVV10", "program": "dft", "energy_above_hull_meV_per_atom": 114, "band_gap_eV": 0.7, "magnetic_order": "none"}, "notes_on_the_results": {"notes": ["The gap with spin–orbit coupling is HSE06's, less the 0.01 eV that the coupling takes from the gap in r²SCAN on this structure."]}, "run_times": {"this_property": ["HSE06 single point with band energies (8 atoms, 80 k-points, bands at 2 k-points): 28 s on 16 vCPUs (AMD EPYC).", "r²SCAN single point, 2 runs (8 atoms): 9 s (48 k-points) and 20 s (180 k-points) on 4 vCPUs (AMD EPYC).", "r²SCAN single point with band energies (8 atoms, 120 k-points, bands at 193 k-points): 11 s on 16 vCPUs (AMD EPYC).", "r²SCAN single point with band energies (8 atoms, 120 k-points, bands at 5 k-points): 14 s on 4 vCPUs (AMD EPYC).", "r²SCAN+SOC single point with band energies (8 atoms, 80 k-points, with a search for the band edges over many further k-points): 35 s on 16 vCPUs (AMD EPYC).", "Together these used 23 vCPU-minutes.", "Of these, the runs added for a study of the band edges with spin–orbit coupling (methods run: r²SCAN, r²SCAN+SOC) used 15 vCPU-minutes.", "A calculation may also rest on runs that weren't added for it."]}}